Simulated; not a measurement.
{"formula": "NiRhCuIn", "space_group": "F-43m", "property": "relaxed structure and formation energy", "method": {"name": "r²SCAN", "program": "dft", "known_error": "On alloys and other crystals with few anions or none in our tests, it missed measured formation enthalpies by 0.05 eV per atom and volumes by 1.5% on average. Its competing phases and elements may have used any of our builds. Put on one zero, their energies agreed within 0.13 meV per atom in nine of ten, but about one magnetic run in fifty ended in another state."}, "notes": ["A learned potential took the relaxation's first steps, and DFT finished it. No distortion of lower symmetry was looked for, except any that an order of spins or orbitals brings, so the crystal may be unstable against one.", "The hull is built from a list of measured and predicted phases of these elements, in the same method. Most of those were relaxed by a learned potential and then loosely by DFT, which in a few left the potential's cell as it was.", "In our tests the cohesive energies of 22 transition metals missed by 0.4 eV per atom on average, and a compound carries its elements' errors in proportion.", "The states at the Fermi level are averaged over about 0.1 eV.", "Our list of phases has no other structure of this formula, so none was compared."], "values": {"formation_energy_eV_per_atom": -0.147, "energy_above_hull_meV_per_atom": 110, "cohesive_energy_eV_per_atom": 4.24, "band_gap_eV": 0.0, "states_at_fermi_level_per_eV_per_atom": 0.24, "unenhanced_sommerfeld_coefficient_mJ_per_K2_per_mol_of_atoms": 0.56, "density_g_per_cm3": 10.18, "volume_Å3_per_atom": 13.86, "magnetic_order": "none", "dimensions_of_bonding": 3, "is_polar": false, "nearest_neighbours_Å": {"Ni–Cu": 2.62, "Ni–In": 2.62, "Rh–Cu": 2.62}, "neighbours": {"Ni": "4 Cu at 2.62 Å, 4 In at 2.62 Å and 6 Rh at 3.03 Å", "Rh": "4 Cu at 2.62 Å, 4 In at 2.62 Å and 6 Ni at 3.03 Å", "Cu": "4 Rh at 2.62 Å, 4 Ni at 2.62 Å and 6 In at 3.03 Å", "In": "4 Ni at 2.62 Å, 4 Rh at 2.62 Å and 6 Cu at 3.03 Å"}, "lowest_mixture_of_other_formulas": [{"formula": "RhIn", "space_group": "Pm-3m", "share_of_atoms": 0.5, "formation_energy_eV_per_atom": -0.515, "structure_is_from": "the Materials Project"}, {"formula": "Cu", "share_of_atoms": 0.25}, {"formula": "Ni", "share_of_atoms": 0.25}], "energy_above_that_mixture_meV_per_atom": 110}, "structure": {"cell": {"a": 6.053}, "sites": [["Ni", "4a", 0, 0, 0], ["Rh", "4b", 0.5, 0.5, 0.5], ["Cu", "4c", 0.25, 0.25, 0.25], ["In", "4d", 0.75, 0.75, 0.75]], "relaxed_in": "r²SCAN", "before_relaxation": {"source": "a calculated one from the Alexandria database", "space_group": "F-43m", "cell": {"a": 6.128}, "sites": [["Ni", "4a", 0, 0, 0], ["Rh", "4b", 0.5, 0.5, 0.5], ["Cu", "4c", 0.25, 0.25, 0.25], ["In", "4d", 0.75, 0.75, 0.75]]}}, "notes_on_the_results": {"notes": ["The formation energy is relative to ferromagnetic fcc Ni, fcc Rh, fcc Cu and tetragonal In.", "No lower state came from starting with parallel or opposed spins."]}, "run_times": {"relaxation_and_ground_state": ["The learned potential PET-OMat, first guess at the structure, which DFT may not use (4 atoms): 11 s on 4 vCPUs (AMD EPYC).", "r²SCAN single point, 7 runs: from 5 s (4 atoms, 8×8×8 k-mesh, light settings) to 15 s (8 atoms, 256 k-points, spin-polarised, light settings) on 4 vCPUs, summing to 61 s.", "r²SCAN relaxation, 2 runs (4 atoms): 10 s (9×9×9 k-mesh, 5 steps) and 23 s (16×16×16 k-mesh, 4 steps) on 4 vCPUs.", "r²SCAN single point with band energies (4 atoms, 9×9×9 k-mesh, bands at 132 k-points): 10 s on 4 vCPUs (AMD EPYC).", "Together these used 7.7 vCPU-minutes."]}}